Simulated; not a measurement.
{"formula": "ScZrSi", "space_group": "P-62m", "property": "Bader charges", "method": {"name": "r²SCAN, with Bader's analysis of the density", "program": "our DFT code", "known_error": "In our tests on over 100 crystals, our DFT code's and VASP's mean charges of an element differed by 0.01 e in the median, and by about 0.3 e at most, in perchlorates, where our DFT code's match a calculation with all the electrons."}, "notes": ["Sites are numbered by element in the order of the structure's list, and are given only where an element's atoms differ by 0.05 e or more.", "A Bader charge is not an oxidation state: in a salt it's usually smaller, and in an alloy it also counts how the atoms share the space.", "Our own script averages the atoms' charges, and gives any maximum of the density on a bond between two like atoms of a non-metal or metalloid to those atoms.", "Electrons between the atoms, as in an electride, count as an atom's unless the density has a maximum there."], "caution": "The crystal's structure or ground state is in some doubt; see the notes after the results.", "structure": {"cell": {"a": 7.342, "c": 3.796}, "sites": [["Sc", "3f", 0.2594, 0, 0], ["Zr", "3g", 0.5945, 0, 0.5], ["Si", "1b", 0, 0, 0.5], ["Si", "2c", "1/3", "2/3", 0]], "relaxed_in": "r²SCAN", "starting_structure": "a calculated one from the Alexandria database"}, "values": {"mean_charges_e": {"Sc": 1.36, "Zr": 0.94, "Si": -2.3}, "charges_of_unlike_sites_e": {"Si1": -2.41, "Si2": -2.25}, "mean_basin_volumes_Å3": {"Sc": 11.7, "Zr": 19.2, "Si": 28.2}}, "ground_state": {"method": "r²SCAN", "program": "our DFT code", "energy_above_hull_meV_per_atom": 62, "magnetic_order": "antiferromagnetic"}, "notes_on_the_results": {"notes": ["The remaining notes are on the crystal's structure and ground state.", "DFT often gives a metal weak moments that the real one lacks, so this one's may not be real."]}, "run_times": {"this_property": ["Our DFT code, r²SCAN single point with Bader charges (18 atoms, 7×7×7 k-mesh, spin-polarised): 83 s on 16 vCPUs (AMD EPYC)."]}}